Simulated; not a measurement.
{"formula": "SrGa2Si2", "space_group": "P-3m1", "property": "plasma frequency and Fermi velocity", "method": {"name": "r²SCAN", "program": "The DFT code and BoltzTraP2 26.3.1", "known_error": "In our tests on 28 metals, its plasma frequencies missed the measured ones by 13% in the median and were mostly too high, most of all in the magnets Fe and FeSn, at 1.7 and 2.6 times the measured."}, "notes": ["BoltzTraP2 interpolated the bands from 12061 irreducible k-points. The sums over the Fermi surface are at 300 K, without spin–orbit coupling. The plasma frequency is Drude's, unscreened. All electrons are taken to have one mean free path λ, which isn't calculated. Correlations that make electrons heavier are left out."], "structure": {"cell": {"a": 4.182, "c": 7.406}, "sites": [["Sr", "1a", 0, 0, 0], ["Ga", "2d", "1/3", "2/3", 0.3607], ["Si", "2d", "1/3", "2/3", 0.719]], "relaxed_in": "r²SCAN", "starting_structure": "a calculated one from the Alexandria database"}, "values": {"plasma_frequency_eV": 2.67, "rms_fermi_velocity_1e5_m_per_s": 6.23, "resistivity_times_mean_free_path_1e-16_ohm_m2": 45.8, "lowest_plasma_frequency_eV": 2.18, "highest_plasma_frequency_eV": 2.88, "resistivity_times_mean_free_path_along_best_axis_1e-16_ohm_m2": 40.5, "resistivity_times_mean_free_path_along_worst_axis_1e-16_ohm_m2": 61.8}, "ground_state": {"method": "r²SCAN", "program": "dft", "energy_above_hull_meV_per_atom": 114, "magnetic_order": "none"}, "notes_on_the_results": {"notes": ["The plasma frequency is 2.88 eV in the ab plane and 2.18 along c, with a root mean square of 2.67. On their own k-mesh, these sums have 0.16 states per eV and atom at the Fermi level.", "The resistivity times λ is 40.5 × 10⁻¹⁶ Ω m² in the ab plane and 61.8 along c, with a harmonic mean of 45.8."]}, "run_times": {"this_property": ["r²SCAN single point with band energies, 7 runs (5 atoms, 450 k-points): from 10 s (bands at 94 k-points) to 36 s (bands at 320 k-points) on 4 vCPUs, summing to 2.1 min.", "r²SCAN single point with band energies, 8 runs (5 atoms, 450 k-points): from 5 s (bands at 604 k-points) to 16 s (bands at 3,015 k-points) on 16 vCPUs (AMD EPYC), summing to 1.7 min.", "BoltzTraP2, band interpolation and Boltzmann transport, 4 runs (5 atoms): from 4 s (3 bands, 94 irreducible k-points) to 23 s (5 bands, 1,600 irreducible k-points) on 4 vCPUs (AMD EPYC), summing to 43 s.", "BoltzTraP2, band interpolation and Boltzmann transport, 2 runs (5 atoms, 5 bands): 88 s (4,324 irreducible k-points) and 12 min (12,061 irreducible k-points) on 32 vCPUs (AMD EPYC).", "Together these used 7.8 vCPU-hours."]}}